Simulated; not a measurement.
{"formula": "FeTiF6", "space_group": "P-1", "property": "Bader charges", "method": {"name": "r²SCAN+U (U = 2.5 eV on Fe and 1.4 eV on Ti), with Bader's analysis of the density", "program": "our DFT code", "known_error": "In our tests on over 100 crystals, our DFT code's and VASP's mean charges of an element differed by 0.01 e in the median, and by about 0.3 e at most, in perchlorates, where our DFT code's match a calculation with all the electrons."}, "notes": ["A Bader charge is not an oxidation state: in a salt it's usually smaller, and in an alloy it also counts how the atoms share the space.", "Our own script averages the atoms' charges, and gives any maximum of the density on a bond between two like atoms of a non-metal or metalloid to those atoms.", "The remaining notes are on the crystal's structure and ground state.", "In our tests on five chlorides and bromides, the gap in r²SCAN with a U was up to 1.5 eV too narrow. We have tested no fluoride, whose gap may be several eV too narrow.", "r²SCAN+U can choose the wrong magnetic order, or give one to a crystal that really has none.", "With a U, an order of the d orbitals can distort a crystal far more than it really does."], "structure": {"cell": {"a": 5.184, "b": 5.191, "c": 5.481, "alpha": 90.61, "beta": 118.04, "gamma": 119.42}, "sites": [["Fe", "1a", 0, 0, 0], ["Ti", "1g", 0, 0.5, 0.5], ["F", "2i", 0.1026, 0.8451, 0.7399], ["F", "2i", 0.1081, 0.7374, 0.267], ["F", "2i", 0.471, 0.6286, 0.7366]], "relaxed_in": "r²SCAN+U (U = 2.5 eV on Fe and 1.4 eV on Ti)", "starting_structure": "a calculated one, made by putting other elements into a structure from the Materials Project or the Crystallography Open Database and relaxing it with the learned potential PET-OMat"}, "values": {"mean_charges_e": {"Fe": 1.67, "Ti": 2.6, "F": -0.71}, "mean_basin_volumes_Å3": {"Fe": 9.5, "Ti": 6.5, "F": 15.0}}, "ground_state": {"method": "r²SCAN+U", "program": "our DFT code", "energy_above_hull_meV_per_atom": 0, "magnetic_order": "antiferromagnetic"}, "notes_on_the_results": {"notes": ["The remaining notes are on the crystal's structure and ground state.", "The crystal's relaxation began in space group R-3 with 8 atoms in the primitive cell, and didn't keep that symmetry."]}, "run_times": {"this_property": ["Our DFT code, r²SCAN+U single point with Bader charges (16 atoms, 196 k-points, spin-polarised): 27 s on 16 vCPUs (AMD EPYC)."]}}